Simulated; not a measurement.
{"material": "amorphous Al₅₅Si₂₆B₁₉ oxide", "family": "silicate glasses and oxynitrides", "design": {"base": "Al", "second": "Si", "second_percent": 26, "third": "B", "third_percent": 19, "fourth": null, "fourth_percent": 0, "nitrogen": 0}, "nominal_atomic_percent": {"Al": 20.91, "B": 7.22, "O": 61.98, "Si": 9.89}, "method": "One cell of this glass, which learned potentials quenched from the melt and DFT then relaxed. One cell's values scatter about the glass's. Springs kept the hot anions from pairing. So fast a quench leaves more disorder than a real glass has, and the composition may really crystallise or unmix. VASP then calculated the cells in r²SCAN+rVV10 at one k-point, without spin. A learned potential proposes how the ions follow a strain or a field, and directions in which it slides are pinned. That can leave one cell's modulus a fifth too high. The moduli are Voigt's averages, an upper bound. Neighbours are counted within 1.32 times the cation's usual distance to its three nearest anions, and their means are over the cations. The mean bond length averages each kind of bond's median. The formation energy is from the elements' crystals and molecules, with no correction. The electrons' responses are plain r²SCAN's. The spectrum is of independent electrons on a finer mesh, with the empty bands raised by HSE06's shift. Tauc's line is fitted where α is 30,000 to 200,000 per cm, and no gap is given where it ends well below the cells' lowest transitions. The index is at 633 nm, from ε∞ in a finite field, with that spectrum's dispersion.", "check_against_measurements": {"summary": "Against measurements on dense films and bulk glasses of oxides and oxynitrides, this method's mean error, and its root-mean-square error in a change, were: density 1% low and 5% (45 cases); Young's modulus 18% low and 21% (29 cases); index 1% high and 3% (34 cases); dielectric constant κ 3% low and 37% (76 cases); Tauc gap 13% low and 23% (31 cases, and 1 with no value). Over amorphous materials of all sorts, they were 1% high and 2% for 50 bond lengths, and 1% high and 13% for 53 coordination numbers. No formation energy or thermal conductivity was compared.", "properties": {"density": {"bar": "met", "least_change_taken_as_resolved": "12%"}, "Young's modulus": {"bar": "missed, with an error in a change of 21% (23% among films), against a bar of 11% and 64% for predicting no change", "least_change_taken_as_resolved": "26%"}, "refractive index": {"bar": "missed, with an error in a change of 4.1% among films, against a bar of 3.5% and 19% for predicting no change", "least_change_taken_as_resolved": "7%"}, "dielectric constant κ": {"bar": "missed, with an error in a change of 37% (45% among films), against a bar of 15% and 90% for predicting no change", "least_change_taken_as_resolved": "45%"}, "Tauc gap": {"bar": "missed, with an error in a change of 23%, against a bar of 9% and 39% for predicting no change", "least_change_taken_as_resolved": "26%"}, "mean bond length": {"bar": "missed, with an error in a change of 2.7% among films, against a bar of 2% and 22% for predicting no change", "least_change_taken_as_resolved": "4%"}, "mean coordination number": {"bar": "missed, with an error in a change of 13% (15% among films), against a bar of 10% and 69% for predicting no change", "least_change_taken_as_resolved": "17%"}}}, "atoms_in_the_cell": {"Al": 20, "B": 8, "O": 60, "Si": 9}, "density_g_per_cm3": 2.73, "youngs_modulus_gpa": 102.197, "mean_coordination": 4.189, "mean_bond_length_angstrom": 1.702, "formation_energy_ev_per_atom": -2.978, "static_dielectric_constant": 6.502, "refractive_index": 1.595, "tauc_gap_ev": 6.331, "bulk_modulus_gpa": 56.611, "shear_modulus_gpa": 42.613, "electronic_dielectric_constant": 2.51, "hse06_gap_between_levels_at_gamma_ev": 5.531, "failures": [], "structure_from_the_learned_potential": {"cubic_cell_side_angstrom": 10.404, "positions_angstrom": {"Al": [[9.341, 7.014, 2.73], [6.887, 7.803, 3.679], [9.725, 2.517, 9.525], [0.914, 4.585, 2.015], [3.408, 8.494, 4.776], [4.099, 1.646, 8.704], [4.102, 5.843, 8.407], [6.956, 6.691, 9.148], [8.927, 4.802, 0.4], [5.473, 3.189, 5.285], [8.041, 1.681, 1.039], [5.844, 5.094, 0.601], [1.948, 0.66, 10.402], [9.701, 0.168, 7.546], [4.545, 5.929, 5.297], [2.563, 9.418, 7.708], [3.257, 5.784, 1.07], [8.009, 10.127, 2.688], [1.657, 7.252, 3.523], [5.46, 8.336, 6.613]], "B": [[9.663, 7.027, 5.386], [8.877, 9.494, 10.25], [3.072, 3.491, 0.293], [7.893, 6.744, 6.959], [8.647, 4.455, 7.985], [0.748, 8.827, 5.979], [6.998, 2.585, 8.824], [2.036, 7.132, 9.351]], "O": [[4.666, 6.646, 6.949], [0.956, 6.875, 10.146], [4.012, 4.194, 5.716], [3.087, 6.721, 4.696], [6.878, 0.242, 4.201], [8.3, 3.727, 3.776], [6.037, 4.863, 4.634], [6.596, 2.093, 6.029], [5.526, 7.719, 4.833], [0.924, 9.853, 6.925], [10.08, 1.931, 7.726], [10.323, 6.61, 4.259], [0.458, 7.924, 2.213], [9.218, 8.206, 0.301], [8.448, 10.299, 0.88], [9.005, 3.144, 0.919], [6.293, 8.1, 9.972], [5.128, 2.396, 3.802], [3.581, 2.144, 7.117], [6.451, 4.22, 1.998], [9.347, 4.237, 6.767], [1.916, 4.158, 0.62], [3.083, 0.164, 8.908], [3.163, 2.306, 10.08], [2.577, 0.583, 1.649], [6.551, 1.082, 1.895], [7.962, 1.884, 9.57], [7.652, 6.27, 3.154], [3.73, 9.065, 6.404], [5.72, 2.176, 8.93], [4.499, 10.338, 3.307], [8.941, 1.314, 2.804], [9.529, 4.288, 9.17], [8.52, 8.57, 3.444], [2.995, 4.577, 8.068], [8.257, 5.927, 8.008], [9.856, 5.584, 1.676], [2.126, 7.802, 8.208], [6.406, 8.632, 2.209], [9.094, 9.844, 8.986], [7.409, 3.694, 8.13], [1.26, 9.39, 0.061], [4.261, 9.147, 0.859], [1.421, 3.452, 6.273], [10.153, 7.944, 6.265], [6.041, 9.973, 6.643], [0.523, 1.558, 10.184], [0.445, 3.317, 3.041], [3.206, 6.552, 9.83], [4.936, 6.583, 1.364], [8.55, 0.135, 6.27], [2.968, 8.514, 2.999], [8.36, 6.651, 5.677], [2.119, 5.871, 2.423], [4.176, 4.271, 0.665], [9.872, 2.179, 5.122], [1.536, 8.696, 4.899], [7.517, 5.77, 0.202], [5.584, 5.53, 9.237], [6.952, 7.599, 7.428]], "Si": [[5.692, 1.033, 3.264], [9.52, 2.631, 3.604], [7.113, 4.711, 3.355], [3.483, 9.804, 2.128], [10.287, 2.976, 6.451], [5.505, 8.123, 0.949], [7.052, 0.547, 5.911], [0.431, 8.17, 0.586], [2.922, 3.571, 6.826]]}}, "structure_relaxed_by_dft": {"cubic_cell_side_angstrom": 10.38, "positions_angstrom": {"Al": [[9.323, 6.995, 2.722], [6.884, 7.788, 3.683], [9.707, 2.508, 9.501], [0.918, 4.573, 2.01], [3.418, 8.493, 4.741], [4.093, 1.628, 8.686], [4.092, 5.832, 8.396], [6.951, 6.681, 9.135], [8.918, 4.79, 0.397], [5.463, 3.192, 5.286], [8.008, 1.672, 1.031], [5.833, 5.082, 0.603], [1.953, 0.649, 10.377], [9.681, 0.17, 7.533], [4.534, 5.921, 5.295], [2.556, 9.398, 7.681], [3.26, 5.789, 1.078], [7.976, 10.094, 2.679], [1.655, 7.232, 3.524], [5.443, 8.329, 6.603]], "B": [[9.645, 6.997, 5.375], [8.834, 9.464, 10.22], [3.06, 3.479, 0.29], [7.875, 6.743, 6.943], [8.637, 4.46, 7.96], [0.745, 8.806, 5.96], [6.98, 2.59, 8.791], [2.017, 7.112, 9.316]], "O": [[4.65, 6.638, 6.942], [0.927, 6.845, 10.099], [4.01, 4.193, 5.727], [3.087, 6.714, 4.681], [6.853, 0.241, 4.197], [8.283, 3.711, 3.772], [6.022, 4.859, 4.625], [6.598, 2.104, 6.02], [5.515, 7.714, 4.822], [0.921, 9.838, 6.909], [10.047, 1.933, 7.702], [10.306, 6.579, 4.247], [0.46, 7.895, 2.206], [9.184, 8.177, 0.309], [8.399, 10.271, 0.871], [8.984, 3.131, 0.916], [6.3, 8.097, 9.951], [5.09, 2.389, 3.818], [3.566, 2.119, 7.099], [6.429, 4.201, 1.996], [9.335, 4.242, 6.737], [1.897, 4.136, 0.613], [3.086, 0.147, 8.893], [3.164, 2.285, 10.064], [2.56, 0.598, 1.656], [6.512, 1.096, 1.894], [7.944, 1.882, 9.539], [7.637, 6.256, 3.136], [3.72, 9.054, 6.379], [5.701, 2.185, 8.903], [4.47, 10.299, 3.324], [8.913, 1.302, 2.789], [9.519, 4.276, 9.148], [8.518, 8.55, 3.444], [2.996, 4.548, 8.079], [8.257, 5.933, 7.996], [9.836, 5.566, 1.677], [2.122, 7.78, 8.17], [6.409, 8.635, 2.216], [9.066, 9.8, 8.953], [7.395, 3.703, 8.102], [1.282, 9.348, 0.069], [4.264, 9.152, 0.856], [1.421, 3.452, 6.256], [10.142, 7.91, 6.26], [6.024, 9.967, 6.653], [0.519, 1.52, 10.128], [0.456, 3.306, 3.041], [3.194, 6.548, 9.815], [4.938, 6.585, 1.366], [8.538, 0.124, 6.249], [2.954, 8.479, 2.966], [8.33, 6.645, 5.655], [2.117, 5.855, 2.419], [4.162, 4.27, 0.666], [9.854, 2.158, 5.106], [1.534, 8.68, 4.878], [7.507, 5.752, 0.207], [5.574, 5.529, 9.223], [6.927, 7.592, 7.411]], "Si": [[5.659, 1.031, 3.268], [9.504, 2.612, 3.588], [7.1, 4.7, 3.348], [3.461, 9.785, 2.124], [10.265, 2.97, 6.426], [5.509, 8.127, 0.952], [7.038, 0.551, 5.902], [0.425, 8.14, 0.581], [2.918, 3.557, 6.822]]}}, "run_times": ["melt and quench on the learned potential PET-MAD-S 1.6, 6 runs (97 to 100 atoms): 4,096 to 7,042 s each on 4 vCPUs (AMD EPYC).", "r²SCAN+rVV10 relaxation in VASP, 6 runs (97 to 100 atoms): 176 to 373 s each on 16 vCPUs (AMD EPYC, Intel Xeon).", "r²SCAN response to a field in VASP, 4 runs (97 to 100 atoms): 400 to 639 s each on 16 vCPUs (Intel Xeon).", "r²SCAN+rVV10 force constants in VASP, 4 runs (97 to 100 atoms): 402 to 674 s each on 16 vCPUs (AMD EPYC, Intel Xeon).", "r²SCAN+rVV10 elastic constants in VASP, 6 runs (97 to 100 atoms): 513 to 877 s each on 16 vCPUs (AMD EPYC, Intel Xeon).", "HSE06 levels in VASP, 4 runs (97 to 100 atoms): 79 to 121 s each on 16 vCPUs (AMD EPYC, Intel Xeon).", "r²SCAN optical spectrum in VASP, 4 runs (97 to 100 atoms): 267 to 545 s each on 16 vCPUs (AMD EPYC, Intel Xeon)."]}